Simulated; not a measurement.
{"formula": "SrIrCuAl5", "space_group": "Imm2", "property": "Bader charges", "method": {"name": "r²SCAN, with Bader's analysis of the density", "program": "our DFT code", "known_error": "In our tests on over 100 crystals, our DFT code's and VASP's mean charges of an element differed by 0.01 e in the median, and by about 0.3 e at most, in perchlorates, where our DFT code's match a calculation with all the electrons."}, "notes": ["Sites are numbered by element in the order of the structure's list, and are given only where an element's atoms differ by 0.05 e or more.", "A Bader charge is not an oxidation state: in a salt it's usually smaller, and in an alloy it also counts how the atoms share the space.", "Our own script averages the atoms' charges, and gives any maximum of the density on a bond between two like atoms of a non-metal or metalloid to those atoms.", "Electrons between the atoms, as in an electride, count as an atom's unless the density has a maximum there.", "The values leave out spin–orbit coupling."], "structure": {"cell": {"a": 4.056, "b": 7.252, "c": 9.987}, "sites": [["Sr", "2a", 0, 0, 0], ["Ir", "2b", 0, 0.5, 0.2292], ["Cu", "2b", 0, 0.5, 0.7558], ["Al", "2b", 0, 0.5, 0.9903], ["Al", "4d", 0, 0.1873, 0.6581], ["Al", "4d", 0, 0.1885, 0.3392]], "relaxed_in": "r²SCAN", "starting_structure": "a calculated one from the Open Quantum Materials Database"}, "values": {"mean_charges_e": {"Sr": 1.36, "Ir": -4.62, "Cu": -2.89, "Al": 1.23}, "charges_of_unlike_sites_e": {"Al1": 1.32, "Al2": 1.37, "Al3": 1.05}, "mean_basin_volumes_Å3": {"Sr": 18.9, "Ir": 40.1, "Cu": 28.5, "Al": 11.9}}, "ground_state": {"method": "r²SCAN", "program": "our DFT code", "energy_above_hull_meV_per_atom": 15, "magnetic_order": "none"}, "run_times": {"this_property": ["Our DFT code, r²SCAN single point with Bader charges (8 atoms, 576 k-points): 29 s on 4 vCPUs (AMD EPYC)."]}}